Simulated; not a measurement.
{"formula": "Ba2TeS", "space_group": "R3m", "property": "spin–orbit splittings at the band edges", "method": {"name": "r²SCAN with spin–orbit coupling", "program": "dft", "known_error": "In our tests on 11 semiconductors with no atom heavier than tellurium, r²SCAN's split-off energies were typically 5% under the measured ones (in Carrier and Wei, arXiv:cond-mat/0403409), while its gaps are usually too narrow, and its spin splittings have had only one test against measurement (Sakano et al., arXiv:1205.3005)."}, "notes": ["The bands, and so the gap, were made self-consistent with spin–orbit coupling, with no atom moved.", "Coordinates of k are in the reciprocal axes of the conventional cell.", "The remaining notes are on the crystal's structure and ground state.", "The gap in r²SCAN+rVV10 is typically 20 to 30% too narrow, by our tests.", "With spin–orbit coupling a gap in r²SCAN+rVV10 is usually too narrow, so it needn't be nearer the real one than the gap without."], "caution": "The crystal's structure or ground state is in some doubt; see the notes after the results.", "structure": {"cell": {"a": 4.629, "c": 24.288}, "sites": [["Ba", "3a", 0, 0, 0], ["Ba", "3a", 0, 0, 0.1828], ["Te", "3a", 0, 0, 0.4241], ["S", "3a", 0, 0, 0.5926]], "relaxed_in": "r²SCAN+rVV10", "starting_structure": "a calculated one from the Alexandria database"}, "values": {"r²SCAN_gap_without_the_coupling_eV": 2.0, "r²SCAN_gap_with_the_coupling_eV": 1.77, "valence_top_at": "zone-boundary point k = (0, 0, 1.5)", "conduction_bottom_at": "zone-boundary point k = (0, 0.5, 1)", "valence_spin_splitting_meV": 0, "valence_spin_splitting_coefficient_α_eV_Å": "under 0.05", "conduction_spin_splitting_meV": 0, "conduction_spin_splitting_coefficient_α_eV_Å": 0.06}, "ground_state": {"method": "r²SCAN+rVV10", "program": "dft", "energy_above_hull_meV_per_atom": 93, "magnetic_order": "none"}, "notes_on_the_results": {"notes": ["Without the coupling, the valence edge at the zone-boundary point k = (0, 0, 1.5) has three levels within 1.28 eV. With it, the second pair of levels there lies 407 meV lower than the first, and the third 1.57 eV lower. The closest fit to one threefold level has a split-off energy of 660 meV. That doesn't count as a value, since levels so far apart may be unrelated, and fit by chance.", "Without the coupling, the conduction edge isn't a threefold level that lies clear of the other bands, so it gets no split-off energy.", "Spins at the valence edge: the band's two branches lie within 1 meV of each other. Near the zone-boundary point k = (0, 0, 1.5) they have no splitting that is linear in k, or one with a coefficient under 0.05 eV Å. The fit gives about 0.014, which is too small to be resolved here.", "Spins at the conduction edge: the band's two branches lie within 1 meV of each other. Near the zone-boundary point k = (0, 0.5, 1) they part by 2αk, with a linear coefficient α of 0.06 eV Å along [1 0 0] and next to nothing across it. The spins keep mostly to one axis, roughly along [1 2 −1]. Their component along it makes up 99% of their squared length, with each direction of k weighted by its splitting squared. The points that are equivalent to it, or nearly, have other axes, and over them all the share is 84%. Rashba's pattern makes up 42% of the spins' squared length, with the same weights.", "The remaining notes are on the crystal's structure and ground state.", "Another structure of this formula, one from Alexandria in space group R-3m, lies 62 meV per atom below the crystal."]}, "run_times": {"this_property": ["r²SCAN single point, 2 runs (4 atoms): 6 s (64 k-points) and 9 s (256 k-points) on 4 vCPUs (Intel Xeon).", "r²SCAN single point with band energies, 2 runs (4 atoms, 64 k-points): 6 s (bands at 9 k-points) and 9 s (bands at 48 k-points) on 4 vCPUs (Intel Xeon).", "r²SCAN+SOC single point with band energies (4 atoms, 64 k-points, with a search for the band edges over many further k-points): 17 s on 16 vCPUs (Intel Xeon).", "Together these used 6.5 vCPU-minutes."]}}